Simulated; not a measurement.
{"material": "amorphous SiO₂/largely crystalline HfO₂ with an oxide layer of 75% Na and 25% Sn", "family": "dipole layers between amorphous silica and largely crystalline hafnia", "design": {"dopant": "Sn", "codopant": "Na", "share": 75}, "added_cations_1e14_per_cm2": {"Na": 5.44, "Sn": 1.81}, "method": "Learned potentials made this structure. NEP89 quenched the two films, and PET-MAD relaxed them, and then, with every mass set to 25 u, melted the middle of the stack at 5000 K, held it at 3200 K for 4.5 ps, cooled it to 1400 K in 9 ps and then to 100 K, and relaxed it. r²SCAN at 500 eV (PAW, Γ point, dipole correction) then relaxed it for up to 12 steps, towards 0.12 eV/Å. Atoms tagged 0 stayed where the potentials put them, and those tagged 2 moved as one body. The undoped stacks' and crystalline oxides' values were calculated beforehand in the DFT code, with the same PAW files. A threshold shift is the vacuum step of a blank, which is the same stack with a layer of HfO₂, less this stack's.", "check_against_measurements": "This method missed its check: for six elements, differences between mean shifts were 0.32 V off, where 0.25 was allowed and predicting no change gives 0.44. That supports a large change's direction, and not its size. The other quantities are unchecked. No measured shift was compared for Na. No measured shift was compared for Sn.", "limits": "There is no silicon channel, gate metal or fixed charge, and the layer was put at the interface by hand. The potentials have no explicit long-range electrostatics. PET-MAD's energies favour large dipoles more than r²SCAN's do, so it probably exaggerates differences between layers. The slab's free faces can set its gap. The melt's height is fixed by an assumed volume for each oxide, which the added thickness mostly repeats.", "note": "This is one small glass. Its step scatters from glass to glass by 0.6 to 1.2 V, depending on the layer, so only the mean of many is a prediction. A state's shares are as the DFT code divides it among the atoms, and another division would give other shares.", "zero_of_the_shifts": "The blank only adds HfO₂ to HfO₂, which should shift nothing, yet its vacuum step lies 0.26 ± 0.05 V from that of the stack with no layer, for an unknown cause. So the zero of these shifts is unsure by about that much, and those from the blank were mostly more negative than the measured ones.", "threshold_shift_of_all_cells_V": {"mean": -1.238, "standard_error": 0.077, "cells": 121, "mean_from_the_stack_with_no_layer": -0.966}, "r2SCAN": {"vacuum_step_hafnia_less_silica_eV": -2.22, "slab_gap_eV": 2.508, "highest_filled_state_shares": {"O": 0.93, "Si": 0.06, "Hf": 0.0, "Sn": 0.0, "Na": 0.01}, "lowest_empty_state_shares": {"O": 0.57, "Si": 0.02, "Hf": 0.15, "Sn": 0.24, "Na": 0.03}, "threshold_shift_V": 0.379, "largest_force_left_eV_per_angstrom": 0.113, "dopants": {"Na": {"effective_coordination_number": 3.79, "oxygen_bond_angstrom": 2.391, "share_of_its_oxygens_on_Si": 0.8, "share_of_its_oxygens_on_Hf": 0.2}, "Sn": {"effective_coordination_number": 4.96, "oxygen_bond_angstrom": 2.036, "share_of_its_oxygens_on_Si": 0.4, "share_of_its_oxygens_on_Hf": 0.6}}, "Si_O_Si_bridges": 43, "oxygens_on_one_Si": 10, "O_O_bonds": 0}, "structure_from_the_learned_potentials": {"cell_angstrom": [10.5, 10.5, 28.0], "elements": "O Si O Si O O Si Si O Si O Si O O O O Si O O O O Si Si O O O Si O O O O O Si O O O O Si O O O O Si O O Si Si Si O O O Si O O Si O O O O O O Si Si O O O O O Si Si Si Si O Hf O O Hf O O O Hf Hf O O O Hf O Hf O Hf O O Hf O O O O Hf O O O O O Hf Hf O O Hf Hf O O Hf Hf O Hf O O Hf O O O O O O O O Hf O Hf O Hf O O O O O O Hf O O O Hf Hf Hf O Sn Sn Na Na O Na Na O O O Na O Na O", "tags": "001110000111110001010111100110010101011101101011111100110110000000000011112222222112121111212222121111112121222222222121111222211122121211112111111111111111111", "positions_angstrom": [[10.264, 2.8, 5.295], [2.263, 7.018, 6.84], [1.188, 6.023, 10.32], [7.792, 10.209, 14.199], [2.257, 4.696, 12.295], [3.798, 2.827, 8.084], [10.419, 5.594, 7.335], [8.931, 3.667, 5.804], [3.517, 6.931, 5.836], [2.719, 6.22, 12.759], [5.672, 0.733, 10.526], [3.419, 2.805, 9.701], [7.758, 4.104, 11.284], [4.277, 9.339, 10.106], [2.628, 7.058, 8.42], [5.298, 7.05, 7.66], [6.586, 6.3, 8.252], [9.035, 10.104, 13.164], [7.691, 7.498, 8.318], [8.748, 6.473, 10.489], [1.378, 5.684, 6.656], [10.077, 0.702, 12.495], [4.856, 0.019, 13.83], [8.981, 2.477, 9.703], [0.197, 0.242, 11.018], [4.754, 1.205, 6.143], [3.985, 2.627, 6.48], [6.874, 8.773, 10.324], [0.617, 1.306, 13.512], [5.816, 10.239, 8.114], [1.142, 0.468, 5.925], [1.504, 6.974, 13.564], [9.658, 3.0, 8.365], [3.906, 10.425, 12.496], [2.437, 2.69, 5.932], [10.397, 3.991, 11.428], [10.167, 6.987, 8.111], [7.392, 5.731, 11.053], [4.592, 3.427, 10.519], [6.47, 3.084, 17.919], [7.506, 3.908, 5.018], [1.598, 8.611, 10.417], [5.876, 9.762, 9.684], [3.308, 9.922, 7.235], [8.962, 1.941, 12.223], [5.055, 7.336, 6.073], [0.48, 9.635, 9.847], [9.021, 7.484, 9.226], [6.406, 5.666, 9.723], [7.727, 1.201, 14.902], [9.55, 8.917, 9.672], [1.325, 4.545, 10.945], [1.452, 8.335, 6.331], [1.031, 9.946, 8.332], [2.27, 7.207, 10.038], [3.062, 1.272, 10.25], [5.306, 8.948, 5.849], [1.985, 3.556, 9.876], [6.616, 6.107, 12.376], [5.923, 6.235, 5.207], [10.247, 4.506, 8.517], [1.723, 9.815, 6.91], [6.281, 4.722, 5.779], [6.855, 5.044, 7.268], [4.933, 3.802, 5.851], [8.547, 2.899, 7.187], [9.44, 5.187, 6.114], [0.447, 2.175, 7.78], [0.943, 2.064, 6.21], [4.836, 10.209, 6.808], [4.12, 0.26, 10.911], [9.052, 3.151, 11.198], [2.473, 0.118, 17.352], [0.823, 9.344, 17.647], [0.793, 6.525, 22.919], [0.788, 8.966, 22.981], [9.543, 2.578, 22.558], [2.539, 6.574, 20.96], [4.289, 6.524, 22.917], [2.54, 1.326, 20.976], [2.539, 7.82, 22.549], [4.314, 4.158, 17.653], [9.546, 5.56, 17.312], [9.539, 9.299, 21.167], [2.905, 5.621, 17.195], [6.042, 2.578, 22.558], [4.313, 0.147, 19.233], [5.87, 1.452, 18.907], [0.85, 5.399, 19.204], [2.576, 6.804, 18.825], [6.037, 6.578, 20.96], [2.494, 3.078, 17.425], [0.792, 5.161, 21.442], [2.54, 4.044, 21.161], [7.791, 8.967, 22.982], [0.79, 3.723, 22.977], [7.754, 0.441, 19.098], [9.54, 7.822, 22.551], [9.348, 3.027, 17.594], [4.092, 8.052, 18.604], [7.835, 5.428, 19.306], [4.305, 5.539, 19.333], [4.257, 2.705, 19.133], [9.546, 6.823, 18.863], [4.29, 10.413, 21.458], [9.663, 8.182, 17.29], [9.543, 6.574, 20.964], [0.67, 4.123, 17.59], [7.791, 10.414, 21.461], [6.042, 4.049, 21.163], [7.792, 1.281, 22.935], [2.541, 2.576, 22.559], [0.79, 10.413, 21.459], [9.544, 4.044, 21.159], [7.794, 5.161, 21.44], [0.794, 1.279, 22.935], [4.288, 8.965, 22.979], [9.675, 1.451, 18.848], [4.292, 1.279, 22.934], [6.064, 5.73, 17.296], [6.096, 8.651, 17.397], [3.739, 6.029, 14.048], [0.979, 4.68, 15.653], [6.041, 9.303, 21.171], [7.794, 3.723, 22.973], [6.041, 1.33, 20.976], [6.04, 7.821, 22.549], [4.259, 9.7, 15.107], [8.04, 9.361, 17.372], [2.054, 7.957, 16.676], [4.29, 5.16, 21.442], [2.539, 9.299, 21.168], [7.484, 3.907, 15.453], [9.541, 1.325, 20.978], [0.79, 0.13, 19.332], [7.788, 6.526, 22.913], [7.935, 9.169, 15.421], [2.533, 1.578, 18.834], [0.79, 2.632, 19.135], [5.594, 0.788, 16.965], [4.29, 3.722, 22.975], [7.808, 4.508, 17.346], [4.316, 9.634, 17.111], [5.984, 7.041, 18.797], [3.294, 6.93, 11.366], [2.084, 6.324, 15.396], [6.187, 2.314, 15.551], [5.44, 4.004, 12.363], [2.477, 2.404, 13.9], [4.751, 3.661, 15.814], [5.506, 7.984, 11.909], [6.428, 2.78, 9.44], [6.335, 9.906, 13.473], [4.957, 1.624, 14.098], [9.741, 0.19, 17.296], [9.517, 2.737, 14.592], [7.843, 7.991, 19.003], [6.005, 5.864, 14.695], [0.892, 7.968, 19.124]]}, "structure_after_r2SCAN": {"cell_angstrom": [10.5, 10.5, 28.0], "elements": "O Si O Si O O Si Si O Si O Si O O O O Si O O O O Si Si O O O Si O O O O O Si O O O O Si O O O O Si O O Si Si Si O O O Si O O Si O O O O O O Si Si O O O O O Si Si Si Si O Hf O O Hf O O O Hf Hf O O O Hf O Hf O Hf O O Hf O O O O Hf O O O O O Hf Hf O O Hf Hf O O Hf Hf O Hf O O Hf O O O O O O O O Hf O Hf O Hf O O O O O O Hf O O O Hf Hf Hf O Sn Sn Na Na O Na Na O O O Na O Na O", "tags": "001110000111110001010111100110010101011101101011111100110110000000000011112222222112121111212222121111112121222222222121111222211122121211112111111111111111111", "positions_angstrom": [[10.264, 2.8, 5.295], [2.263, 7.018, 6.84], [1.186, 6.078, 10.343], [8.11, 10.175, 13.997], [2.35, 4.728, 12.219], [3.798, 2.827, 8.084], [10.419, 5.594, 7.335], [8.931, 3.667, 5.804], [3.517, 6.931, 5.836], [2.877, 6.252, 12.575], [5.749, 0.801, 10.458], [3.427, 2.849, 9.69], [7.793, 4.121, 11.322], [4.341, 9.398, 10.126], [2.628, 7.058, 8.42], [5.298, 7.05, 7.66], [6.586, 6.3, 8.252], [9.374, 10.092, 13.006], [7.691, 7.498, 8.318], [8.79, 6.468, 10.469], [1.378, 5.684, 6.656], [10.306, 0.787, 12.382], [5.218, 0.177, 13.63], [8.998, 2.513, 9.725], [0.318, 0.362, 10.881], [4.754, 1.205, 6.143], [3.985, 2.627, 6.48], [6.931, 8.814, 10.313], [0.882, 1.4, 13.353], [5.816, 10.239, 8.114], [1.142, 0.468, 5.925], [1.742, 7.091, 13.398], [9.658, 3.0, 8.365], [4.092, 10.571, 12.466], [2.437, 2.69, 5.932], [10.434, 4.043, 11.446], [10.167, 6.987, 8.111], [7.443, 5.741, 11.038], [4.573, 3.476, 10.549], [6.969, 3.372, 17.678], [7.506, 3.908, 5.018], [1.637, 8.637, 10.428], [5.935, 9.798, 9.673], [3.308, 9.922, 7.235], [9.102, 1.97, 12.24], [5.055, 7.336, 6.073], [0.518, 9.647, 9.831], [9.032, 7.499, 9.218], [6.439, 5.651, 9.724], [8.113, 1.078, 14.897], [9.593, 8.91, 9.708], [1.348, 4.584, 10.912], [1.452, 8.335, 6.331], [1.031, 9.946, 8.332], [2.278, 7.234, 9.997], [3.097, 1.314, 10.228], [5.306, 8.948, 5.849], [1.983, 3.592, 9.838], [6.687, 6.188, 12.34], [5.923, 6.235, 5.207], [10.247, 4.506, 8.517], [1.723, 9.815, 6.91], [6.281, 4.722, 5.779], [6.855, 5.044, 7.268], [4.933, 3.802, 5.851], [8.547, 2.899, 7.187], [9.44, 5.187, 6.114], [0.447, 2.175, 7.78], [0.943, 2.064, 6.21], [4.836, 10.209, 6.808], [4.202, 0.35, 10.861], [9.097, 3.187, 11.214], [2.968, 0.31, 17.049], [1.328, 9.543, 17.314], [1.326, 6.757, 22.576], [1.321, 9.198, 22.638], [10.076, 2.81, 22.215], [3.072, 6.806, 20.618], [4.822, 6.755, 22.575], [3.073, 1.558, 20.634], [3.072, 8.052, 22.207], [4.83, 4.343, 17.342], [10.083, 5.747, 16.973], [10.072, 9.531, 20.824], [3.399, 5.787, 16.886], [6.575, 2.81, 22.215], [4.831, 0.372, 18.933], [6.398, 1.703, 18.587], [1.378, 5.606, 18.879], [3.08, 7.011, 18.489], [6.57, 6.81, 20.617], [3.033, 3.255, 17.1], [1.325, 5.393, 21.099], [3.073, 4.276, 20.818], [8.324, 9.198, 22.64], [1.324, 3.955, 22.634], [8.273, 0.678, 18.762], [10.073, 8.054, 22.208], [9.838, 3.218, 17.292], [4.597, 8.251, 18.31], [8.362, 5.654, 18.962], [4.854, 5.75, 18.981], [4.765, 2.92, 18.838], [10.078, 7.033, 18.513], [4.823, 10.645, 21.116], [10.199, 8.369, 16.925], [10.076, 6.806, 20.621], [1.17, 4.289, 17.299], [8.324, 10.646, 21.118], [6.575, 4.281, 20.82], [8.325, 1.513, 22.592], [3.074, 2.808, 22.216], [1.323, 10.645, 21.116], [10.077, 4.276, 20.816], [8.327, 5.392, 21.097], [1.327, 1.511, 22.592], [4.821, 9.197, 22.636], [10.178, 1.633, 18.505], [4.825, 1.511, 22.591], [6.639, 6.011, 16.923], [6.608, 8.961, 17.217], [3.996, 6.088, 13.778], [1.471, 4.736, 15.358], [6.574, 9.535, 20.828], [8.327, 3.955, 22.63], [6.574, 1.562, 20.634], [6.573, 8.053, 22.207], [4.718, 9.834, 14.921], [8.569, 9.544, 16.988], [2.53, 8.089, 16.419], [4.823, 5.392, 21.099], [3.072, 9.531, 20.825], [8.026, 3.942, 15.158], [10.074, 1.557, 20.635], [1.294, 0.335, 18.997], [8.322, 6.758, 22.57], [8.253, 9.019, 15.119], [3.055, 1.779, 18.505], [1.306, 2.821, 18.799], [5.97, 1.09, 16.686], [4.823, 3.954, 22.632], [8.318, 4.722, 16.989], [4.814, 9.853, 16.9], [6.528, 7.267, 18.468], [3.42, 6.919, 11.176], [2.45, 6.463, 15.169], [6.658, 2.456, 15.231], [5.343, 4.18, 12.432], [2.694, 2.61, 13.67], [5.319, 3.911, 15.49], [5.504, 7.976, 11.8], [6.433, 2.879, 9.479], [6.668, 10.039, 13.221], [5.385, 1.785, 13.842], [10.254, 0.382, 16.941], [9.931, 2.77, 14.489], [8.403, 8.216, 18.647], [6.351, 6.055, 14.532], [1.402, 8.186, 18.813]]}, "run_times": ["melt and quench of 2 cells with the learned potential PET-MAD, 64 runs (159 atoms): 3,221 to 5,228 s each on 4 vCPUs (AMD EPYC, Intel Xeon).", "r²SCAN relaxation, 124 runs (159 atoms): 97 to 925 s each on 16 vCPUs (AMD EPYC, Intel Xeon).", "HSE06 single point, 4 runs (159 atoms): 355 to 766 s each on 16 vCPUs (AMD EPYC, Intel Xeon)."]}